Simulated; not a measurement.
{"material": "amorphous SiO₂/largely crystalline HfO₂ with an oxide layer of 50% Tc and 50% Y, at 3.6×10¹⁴ cations/cm²", "family": "thinner and thicker dipole layers between amorphous silica and largely crystalline hafnia", "design": {"dopant": "Tc", "codopant": "Y", "share": 50, "cations": 4}, "added_cations_1e14_per_cm2": {"Tc": 1.81, "Y": 1.81}, "method": "Learned potentials made this structure. NEP89 quenched the two films, and PET-MAD relaxed them, and then, with every mass set to 25 u, melted the middle of the stack at 5000 K, held it at 3200 K for 4.5 ps, cooled it to 1400 K in 9 ps and then to 100 K, and relaxed it. r²SCAN at 500 eV (PAW, Γ point, dipole correction) then relaxed it for up to 12 steps, towards 0.12 eV/Å. Atoms tagged 0 stayed where the potentials put them, and those tagged 2 moved as one body. The undoped stacks' and crystalline oxides' values were calculated beforehand in the DFT code, with the same PAW files. A threshold shift is the vacuum step of a blank, which is the same stack with a layer of HfO₂, less this stack's. In trials with Tc alone, at eight cations a cell, no chain of bonds joined the silica to the hafnia in 8 of 11 cells. The shift of such a cell is that of two separate faces with the oxide between them, and not of a bonded gate stack. The blank's layer has as many cations as this one. What HSE06 adds to the blank is taken from a blank with eight. No cell was tested for whether bonds still join the silica to the hafnia.", "check_against_measurements": "At this dose the method failed its check. With La, Al and Y, mean shifts from the blank were 0.165 V off, where predicting no shift gives 0.166, though the three came out in the measured order. From the stack with no layer, which wasn't the check's zero, they were 0.05 V off. The measured values were interpolated or scaled from other doses, and the other elements and quantities are unchecked at this one. No measured shift was compared for Tc. Measured with Y alone, in other stacks: −0.14 V for 0.1 nm of its oxide, and −0.22 V for 0.7 nm (Zheng et al., IEEE Transactions on Electron Devices, 2022).", "limits": "There is no silicon channel, gate metal or fixed charge, and the layer was put at the interface by hand. The potentials have no explicit long-range electrostatics. PET-MAD's energies favour large dipoles more than r²SCAN's do, so it probably exaggerates differences between layers. The slab's free faces can set its gap. The melt's height is fixed by an assumed volume for each oxide, which the added thickness mostly repeats.", "note": "This is one small glass. Its step scatters from glass to glass by 0.6 to 1.2 V, depending on the layer, so only the mean of many is a prediction. A state's shares are as the DFT code divides it among the atoms, and another division would give other shares.", "zero_of_the_shifts": "The blank only adds HfO₂ to HfO₂, which should shift nothing, yet its vacuum step lies 0.21 ± 0.05 V from that of the stack with no layer, for an unknown cause. So the zero of these shifts is unsure by about that much, and those from the blank were mostly more negative than the measured ones.", "threshold_shift_of_all_cells_V": {"mean": -0.266, "standard_error": 0.083, "cells": 114, "mean_from_the_stack_with_no_layer": -0.044}, "left_out_of_the_mean_because": "the gap was under 0.2 eV", "r2SCAN": {"vacuum_step_hafnia_less_silica_eV": 0.219, "slab_gap_eV": 0.031, "highest_filled_state_shares": {"O": 0.95, "Si": 0.0, "Hf": 0.04, "Y": 0.0, "Tc": 0.01}, "lowest_empty_state_shares": {"O": 0.48, "Si": 0.01, "Hf": 0.01, "Y": 0.0, "Tc": 0.5}, "threshold_shift_V": -1.63, "largest_force_left_eV_per_angstrom": 0.537, "dopants": {"Tc": {"effective_coordination_number": 3.82, "oxygen_bond_angstrom": 1.729, "share_of_its_oxygens_on_Si": 0.25, "share_of_its_oxygens_on_Hf": 0.25}, "Y": {"effective_coordination_number": 4.91, "oxygen_bond_angstrom": 2.214, "share_of_its_oxygens_on_Si": 0.33, "share_of_its_oxygens_on_Hf": 0.67}}, "Si_O_Si_bridges": 44, "oxygens_on_one_Si": 8, "O_O_bonds": 0}, "structure_from_the_learned_potentials": {"cell_angstrom": [10.5, 10.5, 29.0], "elements": "O Si O Si O O Si Si O Si O Si O O O O Si O O O O Si Si O O O Si O O O O O Si O O O O Si O O O O Si O O Si Si Si O O O Si O O Si O O O O O O Si Si O O O O O Si Si Si Si O Hf O O Hf O O O Hf Hf O O O Hf O Hf O Hf O O Hf O O O O Hf O O O O O Hf Hf O O Hf Hf O O Hf Hf O Hf O O Hf O O O O O O O O Hf O Hf O Hf O O O O O O Hf O O O Hf Hf Hf Y O Y Tc O Tc O O O O O O O O", "tags": "00111000011111000101011110011001010101110110101111110011011000000000001111222222211212111121222212111111212122222222212111122221112212121111211111111111111111", "positions_angstrom": [[10.264, 2.8, 5.578], [2.263, 7.018, 7.122], [2.407, 4.12, 13.25], [3.762, 4.999, 13.944], [3.524, 6.292, 10.929], [3.798, 2.827, 8.367], [10.419, 5.594, 7.618], [8.931, 3.667, 6.087], [3.517, 6.931, 6.119], [4.818, 8.908, 11.782], [4.623, 1.147, 10.227], [4.536, 2.719, 9.847], [0.516, 7.252, 12.964], [6.073, 9.569, 11.029], [2.628, 7.058, 8.703], [5.298, 7.05, 7.943], [6.586, 6.3, 8.535], [7.539, 1.186, 14.405], [7.691, 7.498, 8.6], [9.08, 6.614, 10.759], [1.378, 5.684, 6.939], [8.486, 2.226, 13.687], [3.135, 10.341, 14.076], [6.091, 3.234, 10.115], [0.517, 0.095, 11.185], [4.754, 1.205, 6.426], [3.985, 2.627, 6.763], [7.308, 1.003, 10.161], [1.201, 2.557, 11.528], [5.816, 10.239, 8.397], [1.142, 0.468, 6.208], [3.712, 8.801, 10.562], [9.658, 3.0, 8.648], [3.962, 0.808, 15.025], [2.437, 2.69, 6.214], [9.932, 4.825, 12.806], [10.167, 6.987, 8.394], [5.07, 6.085, 11.454], [3.518, 3.533, 10.81], [3.249, 6.451, 14.287], [7.506, 3.908, 5.3], [1.262, 8.075, 10.579], [5.938, 0.211, 9.928], [3.308, 9.922, 7.518], [8.936, 2.838, 10.062], [5.055, 7.336, 6.356], [0.501, 9.47, 10.062], [9.068, 7.568, 9.406], [6.086, 5.925, 10.121], [4.074, 4.157, 15.28], [9.444, 9.048, 9.859], [2.175, 3.819, 11.641], [1.452, 8.335, 6.614], [1.031, 9.946, 8.615], [2.79, 7.537, 10.205], [1.978, 0.724, 13.284], [5.306, 8.948, 6.132], [1.335, 5.157, 11.074], [5.413, 7.471, 12.21], [5.923, 6.235, 5.49], [10.247, 4.506, 8.8], [1.723, 9.815, 7.193], [6.281, 4.722, 6.062], [6.855, 5.044, 7.551], [4.933, 3.802, 6.134], [8.547, 2.899, 7.47], [9.44, 5.187, 6.397], [0.447, 2.175, 8.063], [0.943, 2.064, 6.493], [4.836, 10.209, 7.091], [0.781, 1.195, 12.337], [7.478, 2.506, 10.713], [6.019, 2.851, 16.862], [4.213, 9.084, 18.428], [0.674, 6.355, 23.636], [0.669, 8.796, 23.698], [9.424, 2.408, 23.275], [2.42, 6.404, 21.677], [4.17, 6.354, 23.634], [2.421, 1.156, 21.693], [2.42, 7.65, 23.266], [9.508, 1.28, 19.568], [6.213, 8.03, 18.668], [9.42, 9.129, 21.884], [2.34, 10.065, 18.104], [5.923, 2.408, 23.275], [3.097, 7.503, 17.47], [0.407, 9.152, 18.213], [2.463, 9.084, 14.791], [2.519, 6.328, 19.404], [5.918, 6.408, 21.677], [0.815, 3.096, 16.372], [0.673, 4.991, 22.159], [2.421, 3.874, 21.878], [7.672, 8.797, 23.699], [0.671, 3.553, 23.694], [4.048, 7.626, 19.82], [9.421, 7.652, 23.268], [7.803, 0.077, 19.999], [4.208, 9.785, 12.948], [0.714, 5.124, 20.015], [8.084, 7.642, 13.762], [9.411, 0.076, 17.945], [9.575, 6.421, 19.542], [4.171, 10.243, 22.175], [0.613, 10.427, 20.038], [9.424, 6.404, 21.68], [0.574, 3.881, 18.185], [7.672, 10.244, 22.178], [5.923, 3.879, 21.88], [7.672, 1.111, 23.652], [2.422, 2.406, 23.276], [0.671, 10.243, 22.176], [9.425, 3.874, 21.876], [7.674, 4.991, 22.157], [0.674, 1.109, 23.652], [4.169, 8.795, 23.696], [5.736, 6.321, 19.598], [4.172, 1.109, 23.651], [3.481, 2.33, 18.316], [9.663, 5.326, 17.882], [0.885, 7.575, 19.402], [0.855, 2.35, 19.441], [5.922, 9.133, 21.888], [7.675, 3.553, 23.69], [5.922, 1.16, 21.693], [5.92, 7.651, 23.266], [5.63, 5.166, 17.939], [0.427, 3.99, 14.725], [0.466, 8.27, 16.517], [4.171, 4.99, 22.159], [2.42, 9.129, 21.885], [0.788, 5.735, 15.294], [9.422, 1.155, 21.695], [8.988, 8.143, 18.776], [7.669, 6.356, 23.63], [4.076, 10.354, 20.014], [2.502, 1.068, 19.485], [7.668, 5.506, 19.878], [4.894, 5.002, 12.693], [4.17, 3.552, 23.692], [2.056, 7.387, 15.714], [7.551, 9.515, 18.324], [4.244, 3.836, 17.281], [5.902, 1.009, 15.775], [7.701, 2.731, 12.294], [7.648, 4.254, 17.452], [10.485, 6.138, 11.853], [7.892, 9.008, 16.23], [7.358, 7.628, 15.285], [4.117, 5.114, 20.076], [7.666, 6.104, 16.05], [2.402, 4.885, 17.924], [5.732, 10.214, 17.537], [9.982, 1.623, 13.205], [5.693, 7.83, 15.111], [8.95, 3.433, 14.711], [8.994, 2.894, 18.527]]}, "structure_after_r2SCAN": {"cell_angstrom": [10.5, 10.5, 29.0], "elements": "O Si O Si O O Si Si O Si O Si O O O O Si O O O O Si Si O O O Si O O O O O Si O O O O Si O O O O Si O O Si Si Si O O O Si O O Si O O O O O O Si Si O O O O O Si Si Si Si O Hf O O Hf O O O Hf Hf O O O Hf O Hf O Hf O O Hf O O O O Hf O O O O O Hf Hf O O Hf Hf O O Hf Hf O Hf O O Hf O O O O O O O O Hf O Hf O Hf O O O O O O Hf O O O Hf Hf Hf Y O Y Tc O Tc O O O O O O O O", "tags": "00111000011111000101011110011001010101110110101111110011011000000000001111222222211212111121222212111111212122222222212111122221112212121111211111111111111111", "positions_angstrom": [[10.264, 2.8, 5.578], [2.263, 7.018, 7.122], [2.533, 3.913, 13.127], [3.97, 4.722, 13.772], [3.497, 6.235, 10.91], [3.798, 2.827, 8.367], [10.419, 5.594, 7.618], [8.931, 3.667, 6.087], [3.517, 6.931, 6.119], [4.876, 8.86, 11.745], [4.642, 1.134, 10.24], [4.552, 2.704, 9.833], [0.751, 7.136, 13.024], [6.106, 9.453, 10.906], [2.628, 7.058, 8.703], [5.298, 7.05, 7.943], [6.586, 6.3, 8.535], [7.678, 0.923, 14.189], [7.691, 7.498, 8.6], [9.141, 6.494, 10.694], [1.378, 5.684, 6.939], [8.562, 2.096, 13.633], [3.192, 10.232, 13.928], [6.108, 3.207, 10.111], [0.44, 0.072, 11.135], [4.754, 1.205, 6.426], [3.985, 2.627, 6.763], [7.318, 0.977, 10.21], [1.241, 2.502, 11.367], [5.816, 10.239, 8.397], [1.142, 0.468, 6.208], [3.669, 8.778, 10.629], [9.658, 3.0, 8.648], [3.846, 0.66, 15.02], [2.437, 2.69, 6.214], [9.827, 4.786, 12.927], [10.167, 6.987, 8.394], [5.07, 6.013, 11.381], [3.501, 3.569, 10.696], [3.524, 6.204, 14.038], [7.506, 3.908, 5.3], [1.237, 8.051, 10.576], [5.953, 0.191, 9.927], [3.308, 9.922, 7.518], [8.939, 2.823, 10.054], [5.055, 7.336, 6.356], [0.479, 9.43, 10.038], [9.065, 7.529, 9.417], [6.084, 5.877, 10.066], [4.384, 3.851, 15.04], [9.423, 9.012, 9.86], [2.162, 3.801, 11.534], [1.452, 8.335, 6.614], [1.031, 9.946, 8.615], [2.77, 7.51, 10.223], [2.079, 0.63, 13.084], [5.306, 8.948, 6.132], [1.195, 5.128, 11.155], [5.412, 7.396, 12.132], [5.923, 6.235, 5.49], [10.247, 4.506, 8.8], [1.723, 9.815, 7.193], [6.281, 4.722, 6.062], [6.855, 5.044, 7.551], [4.933, 3.802, 6.134], [8.547, 2.899, 7.47], [9.44, 5.187, 6.397], [0.447, 2.175, 8.063], [0.943, 2.064, 6.493], [4.836, 10.209, 7.091], [0.86, 1.159, 12.22], [7.492, 2.491, 10.721], [6.274, 2.559, 16.626], [4.577, 8.776, 17.976], [1.04, 6.003, 23.137], [1.034, 8.445, 23.199], [9.789, 2.057, 22.776], [2.785, 6.052, 21.179], [4.535, 6.002, 23.136], [2.786, 0.805, 21.195], [2.785, 7.298, 22.768], [9.845, 0.964, 19.102], [6.571, 7.784, 18.225], [9.786, 8.777, 21.386], [2.683, 9.763, 17.635], [6.288, 2.057, 22.776], [3.373, 7.239, 17.045], [0.748, 8.866, 17.774], [2.601, 8.824, 14.357], [2.852, 6.053, 18.953], [6.283, 6.056, 21.178], [1.112, 2.692, 16.027], [1.038, 4.64, 21.661], [2.786, 3.523, 21.379], [8.037, 8.445, 23.201], [1.037, 3.202, 23.195], [4.416, 7.296, 19.36], [9.786, 7.301, 22.769], [8.136, -0.252, 19.491], [4.457, 9.865, 12.902], [1.06, 4.817, 19.552], [8.69, 7.236, 13.151], [9.77, -0.208, 17.456], [9.901, 6.125, 19.062], [4.536, 9.891, 21.677], [0.949, 10.092, 19.561], [9.789, 6.053, 21.182], [0.901, 3.564, 17.826], [8.038, 9.893, 21.679], [6.288, 3.527, 21.382], [8.038, 0.76, 23.154], [2.787, 2.055, 22.777], [1.036, 9.892, 21.678], [9.79, 3.523, 21.377], [8.04, 4.639, 21.658], [1.04, 0.758, 23.153], [4.535, 8.443, 23.197], [6.14, 6.044, 19.098], [4.538, 0.757, 23.152], [3.83, 2.086, 18.009], [10.007, 5.001, 17.43], [1.214, 7.267, 18.946], [1.189, 2.014, 19.031], [6.288, 8.781, 21.389], [8.04, 3.202, 23.192], [6.287, 0.809, 21.195], [6.286, 7.299, 22.768], [6.103, 5.023, 17.374], [0.585, 3.666, 14.524], [0.653, 7.962, 16.082], [4.536, 4.639, 21.66], [2.786, 8.778, 21.386], [1.113, 5.385, 15.043], [9.787, 0.804, 21.196], [9.313, 7.852, 18.307], [8.035, 6.004, 23.132], [4.443, 10.034, 19.524], [2.838, 0.743, 19.026], [8.032, 5.203, 19.431], [5.048, 4.803, 12.484], [4.536, 3.2, 23.193], [2.271, 7.123, 15.363], [7.923, 9.238, 17.796], [4.58, 3.676, 17.104], [5.901, 0.858, 15.439], [7.763, 2.713, 12.296], [8.019, 3.884, 16.937], [10.372, 6.12, 12.033], [8.388, 8.65, 15.681], [7.925, 7.284, 14.722], [4.519, 4.744, 19.458], [8.229, 5.814, 15.529], [2.692, 4.623, 17.473], [6.078, 9.867, 16.976], [10.136, 1.694, 13.154], [6.262, 7.437, 14.578], [8.996, 3.216, 14.76], [9.352, 2.597, 18.109]]}, "run_times": ["melt and quench of 2 cells with the learned potential PET-MAD, 64 runs (158 atoms): 2,080 to 5,128 s each on 4 vCPUs (AMD EPYC, Intel Xeon).", "r²SCAN relaxation, 128 runs (158 atoms): 125 to 677 s each on 16 vCPUs (AMD EPYC, Intel Xeon).", "HSE06 single point, 3 runs (158 atoms): 720 to 1,061 s each on 16 vCPUs (AMD EPYC)."]}